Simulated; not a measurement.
{"formula": "SrMn(SeO3)2", "space_group": "P2_1/c", "property": "surface energy and band edges", "of": {"face": "(0 0 1)", "termination": "MnSeO, with half a plane of O at 0.16 Å, half a plane of O at 0.35 Å and O at 1.62 Å beneath it as cut"}, "method": {"name": "r²SCAN+U (U = 1.7 eV on Mn) on a slab, with HSE06 for the band edges that are marked so", "program": "dft", "known_error": "Magnets with a gap are untested, and on ten faces of other crystals ionisation energies were on average 0.8 eV too low in r²SCAN and 0.4 eV off in HSE06, and up to 1.7 and 1.1 too low. No slab in those tests had a U."}, "notes": ["The slab was started in the crystal's magnetic order, and no other was tried at the face.", "The band edges are the crystal's own, and leave out the face's states in the gap.", "The moments are sizes, for each element's outermost atoms, however deep those lie. Each is within a sphere whose radius is about 0.4 of its atom's shortest bond, so a change in that bond at the face changes the value by that alone.", "The cut isn't flat, but goes round some atoms.", "The cut breaks 3.0 Mn–O (2.10 Å) and 3.0 Sr–O (2.47 Å) bonds per nm², for the two new faces together.", "With a U, the d or f electrons at a face may have several states, and no other was sought.", "The slab is bare and stoichiometric. A learned potential (PET-OMat) chose its cut and starting positions, from which r²SCAN+U relaxed it, with its middle held. A reconstruction may have been missed.", "The remaining notes are on the crystal's structure and ground state.", "In our tests on oxides, the gap in r²SCAN with a U missed measured ones by 0.5 eV on average, and was about as often too wide as too narrow.", "r²SCAN+U can choose the wrong magnetic order, or give one to a crystal that really has none."], "values": {"surface_energy_J_per_m2": 0.41, "ionisation_energy_eV": 5.32, "electron_affinity_eV": 1.43, "ionisation_energy_hse06_eV": 5.94, "electron_affinity_hse06_eV": 1.05, "gap_at_face_eV": 3.35, "filled_surface_states_above_valence_top_eV": 0.12, "empty_surface_states_below_conduction_bottom_eV": 0.42, "tensile_surface_stress_averaged_over_directions_N_per_m": 0.0, "outer_atoms_move_out_from_slab_middle_A": {"Se": {"least": 0.03, "greatest": 0.19}, "O": {"least": -0.27, "greatest": 0.51}, "Mn": {"least": -0.21, "greatest": 0.0}}, "moment_within_spheres_of_topmost_atoms_μB": {"Mn": 4.08}, "their_moment_within_spheres_in_the_crystal_μB": {"Mn": 4.18}}, "structure": {"cell": {"a": 4.467, "b": 14.817, "c": 10.333, "beta": 111.58}, "sites": [["Sr", "4e", 0.2054, 0.1167, 0.4621], ["Mn", "4e", 0.0169, 0.1549, 0.7841], ["Se", "4e", 0.1414, 0.6981, 0.4288], ["Se", "4e", 0.4519, -0.0014, 0.2226], ["O", "4e", 0.0742, 0.5114, 0.7246], ["O", "4e", 0.0962, 0.2012, 0.243], ["O", "4e", 0.1273, 0.1998, 0.9893], ["O", "4e", 0.2318, 0.6885, 0.9391], ["O", "4e", 0.3452, 0.5328, 0.1108], ["O", "4e", 0.4608, 0.1157, 0.7623]], "relaxed_in": "r²SCAN+U (U = 1.7 eV on Mn)", "starting_structure": "a measured one from the Crystallography Open Database", "slab": {"atoms": 240, "thickness_A": 28.8, "surface_cell": {"a": 8.93, "b": 14.82, "gamma": 90.0}}}, "ground_state": {"method": "r²SCAN+U", "program": "dft", "energy_above_hull_meV_per_atom": 0, "magnetic_order": "antiferromagnetic"}, "run_times": {"this_property": ["The learned potential PET-OMat, first guess at the structure, which DFT may not use (80 atoms): 13 s on 4 vCPUs (AMD EPYC).", "The learned potential PET-OMat, screening and relaxations of candidate slabs, 5 runs: from 16 s (at most 96 atoms) to 13 min (at most 200 atoms, 6 faces) on 16 vCPUs, summing to 25 min.", "r²SCAN+U relaxation in a fixed cell, 5 runs (spin-polarised, cell with vacuum): from 93 s (80 atoms, 4 k-points, 6 steps) to 7.3 min (240 atoms, 2 k-points, 6 steps) on 16 vCPUs (AMD EPYC), summing to 23 min.", "r²SCAN+U relaxation in a fixed cell (240 atoms, 4 k-points, spin-polarised, cell with vacuum, 11 steps): 11 min on 32 vCPUs (AMD EPYC).", "r²SCAN+U single point, 12 runs (spin-polarised): from 38 s (80 atoms, 12 k-points) to 12 min (240 atoms, 6 k-points, cell with vacuum) on 16 vCPUs (AMD EPYC), summing to 41 min.", "r²SCAN+U single point with band energies, 4 runs (spin-polarised): from 22 s (80 atoms, 6 k-points, bands at 1 k-point) to 18 min (240 atoms, 6 k-points, bands at 11 k-points, cell with vacuum) on 16 vCPUs (AMD EPYC), summing to 26 min.", "r²SCAN+U single point with band energies (240 atoms, 6 k-points, bands at 14 k-points, spin-polarised, cell with vacuum): 19 min on 32 vCPUs (AMD EPYC).", "HSE06 single point with band energies (80 atoms, 4 k-points, bands at 2 k-points, spin-polarised): 2.6 min on 32 vCPUs (AMD EPYC).", "HSE06 single point, 3 runs (spin-polarised, cell with vacuum): from 6.4 min (80 atoms, 4 k-points) to 15 min (160 atoms, 2 k-points) on 16 vCPUs (AMD EPYC), summing to 36 min.", "Together these used 58 vCPU-hours.", "These runs were for 3 cuts of its faces together."]}}